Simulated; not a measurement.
{"formula": "CaLa15Y4", "space_group": "P4/mmm", "property": "orbital make-up of the electronic states", "method": {"name": "r²SCAN, with Löwdin's projections of the states", "program": "our DFT code", "known_error": "In our tests on 61 crystals, our DFT code and VASP agreed within 0.05 eV on a centre and 1 point on a share nine times in ten, but another choice of orbitals often changes a share by 10 to 60% of itself, and typically moves a centre by 0.1 eV, or by 0.3 for an early metal's d and 0.7 for a metal's p."}, "notes": ["Our DFT code projects the states on free atoms' orbitals, made orthogonal by Löwdin's method, and our own script averages over energy, so counts and shares are approximate.", "A shell's centre is the mean energy of the middle 80% of its filled states, over all its element's atoms, and its marks are the means around their 10% and 90% points. Its count includes its share of the bonds, so a formally empty shell has one too.", "Energies are from the Fermi level, and states are counted down to −12 eV, or −17 for La 5d and Y 4d. A shell may have gaps between its marks, so its centre is a mean and needn't be a level. Weight in a distant band can pull a mark far out, and the centre too.", "Densities of states are of both spins, and are converged to about 5%, except beside narrow peaks and in dips. Those at the Fermi level are averaged over about 0.1 eV, so beside a steep edge they take in its tail.", "The rest of the states lies in shells that aren't named, such as most elements' outer s, or in no orbital, as between the atoms. Most metals' empty p shells aren't projected on, so their neighbours' counts and shares take in part of that weight.", "The empty d shell of Ca is projected on for the shares, and not for the counts.", "The d shells of Ca, La and Y are wide enough to take in part of the neighbours' states, so their weight in the filled states and at the Fermi level can be too high.", "The f shell of La is empty in the free atom, so its count is mixed in from other states, and its weight in the filled states and at the Fermi level depends much on the projection.", "The remaining notes are on the crystal's structure and ground state.", "r²SCAN can give a metal moments that are too large, or that the real one lacks, and can choose the wrong order."], "values": {"filled_shells": {"La 5d": {"electrons_per_atom": 2.3, "centre_eV": -0.96, "lower_mark_eV": -1.8, "upper_mark_eV": -0.3}, "La 4f": {"electrons_per_atom": 0.1, "centre_eV": -0.67, "lower_mark_eV": -1.4, "upper_mark_eV": -0.2}, "Y 4d": {"electrons_per_atom": 1.8, "centre_eV": -0.88, "lower_mark_eV": -1.5, "upper_mark_eV": -0.3}}, "states_at_the_fermi_level_per_eV_per_atom": 0.72, "mean_states_per_eV_per_atom_in_ranges_from_the_fermi_level": {"−1.5 to 0 eV": 1.43, "−0.3 to 0 eV": 0.71, "0 to 0.3 eV": 1.12, "0 to 1.5 eV": 1.75}, "shares_at_the_fermi_level_percent": {"La 5d": 66, "Y 4d": 16, "La 4f": 7, "Ca 3d": 2, "the rest": 8}, "states_at_the_fermi_level_per_eV_per_atom_of_its_element": {"Ca 3d": 0.33, "La 5d": 0.63, "La 4f": 0.071, "Y 4d": 0.59}}, "structure": {"cell": {"a": 5.335, "c": 26.87}, "sites": [["Ca", "1a", 0, 0, 0], ["La", "1c", 0.5, 0.5, 0], ["La", "2e", 0, 0.5, 0.5], ["La", "2h", 0.5, 0.5, 0.203], ["La", "2h", 0.5, 0.5, 0.401], ["La", "4i", 0, 0.5, 0.105], ["La", "4i", 0, 0.5, 0.3018], ["Y", "2g", 0, 0, 0.2022], ["Y", "2g", 0, 0, 0.4009]], "relaxed_in": "r²SCAN", "starting_structure": "a calculated one from the Alexandria database"}, "ground_state": {"method": "r²SCAN", "program": "our DFT code", "energy_above_hull_meV_per_atom": 0, "magnetic_order": "antiferromagnetic"}, "notes_on_the_results": {"notes": ["Within 1.5 eV of the Fermi level the density of states, per eV and atom and averaged over about 0.1 eV, is highest (2.30) at the upper end of that range. Within 1.5 eV of the Fermi level it is lowest (0.61) at −0.10 eV."]}, "run_times": {"this_property": ["Our DFT code, r²SCAN single point with density of states, 2 runs (40 atoms, 75 k-points, 243-point k-mesh for the density of states, spin-polarised): 22 to 26 min each on 16 vCPUs (Intel Xeon).", "Our DFT code, r²SCAN single point with density of states, 2 runs (40 atoms, 75 k-points, 243-point k-mesh for the density of states, spin-polarised): 23 to 28 min each on 32 vCPUs (Intel Xeon).", "Our DFT code, r²SCAN single point with density of states, with its SCF unconverged, 2 runs (40 atoms, 75 k-points, 243-point k-mesh for the density of states, spin-polarised): 20 to 21 min each on 16 vCPUs (Intel Xeon).", "Together these used 51 vCPU-hours.", "Of these, the runs added for the analysis of the shells (methods run: r²SCAN) used 27 vCPU-hours.", "Of these, the runs added for the analysis of the Fermi level (methods run: r²SCAN) used 24 vCPU-hours.", "A calculation may also rest on runs that weren't added for it."]}}